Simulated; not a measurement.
{"formula": "MgO2", "space_group": "Pa-3", "property": "surface energy and band edges", "of": {"face": "(1 0 0)", "termination": "O, with Mg at 0.43 Å beneath it as cut"}, "method": {"name": "r²SCAN on a slab, with HSE06 for the band edges that are marked so", "program": "dft", "known_error": "In our tests on ten faces, ionisation energies were on average 0.4 eV off in HSE06 and 0.8 in r²SCAN, and up to 1.1 and 1.7 too low (MgO), and seven faces' affinities 0.3 and 0.4 eV off on average, and up to 0.9 and 1.2; the surface energy is untested."}, "notes": ["The band edges are the crystal's own, and leave out the face's states in the gap.", "The cut breaks 17.1 Mg–O (2.08 Å) bonds per nm², for the two new faces together.", "The slab is bare and stoichiometric. A learned potential (PET-OMat) chose its cut and starting positions, from which r²SCAN relaxed it, with its middle held. A reconstruction may have been missed.", "The remaining notes are on the crystal's structure and ground state.", "The gap in r²SCAN is typically 20 to 30% too narrow, by our tests."], "structure": {"cell": {"a": 4.834}, "sites": [["Mg", "4a", 0, 0, 0], ["O", "8c", 0.4112, 0.4112, 0.4112]], "relaxed_in": "r²SCAN", "starting_structure": "a calculated one from the Materials Project", "slab": {"atoms": 60, "thickness_A": 24.2, "surface_cell": {"a": 4.83, "b": 4.83, "gamma": 90.0}}}, "values": {"surface_energy_J_per_m2": 1.04, "ionisation_energy_eV": 6.15, "electron_affinity_eV": 1.46, "ionisation_energy_hse06_eV": 7.07, "electron_affinity_hse06_eV": 0.72, "gap_at_face_eV": 4.46, "filled_surface_states_above_valence_top_eV": 0.24, "tensile_surface_stress_averaged_over_directions_N_per_m": 1.6, "outer_atoms_move_out_from_slab_middle_A": {"O": -0.02}}, "ground_state": {"method": "r²SCAN", "program": "dft", "energy_above_hull_meV_per_atom": 121, "magnetic_order": "none"}, "run_times": {"this_property": ["The learned potential PET-OMat, first guess at the structure, which DFT may not use (12 atoms): 10 s on 4 vCPUs (AMD EPYC).", "The learned potential PET-OMat, screening and relaxations of candidate slabs, 3 runs (at most 128 atoms): from 71 s (1 face) to 3.5 min (9 faces) on 16 vCPUs, summing to 6.8 min.", "r²SCAN relaxation in a fixed cell, 8 runs (cell with vacuum): from 27 s (36 atoms, 16 k-points, 4 steps) to 8.0 min (96 atoms, 8 k-points, 5 steps) on 16 vCPUs (AMD EPYC), summing to 17 min.", "r²SCAN single point, 9 runs: from 3 s (12 atoms, 120 k-points) to 30 s (36 atoms, 9 k-points, cell with vacuum) on 4 vCPUs (AMD EPYC), summing to 2.4 min.", "r²SCAN single point, 7 runs (cell with vacuum): from 23 s (60 atoms, 15 k-points) to 71 s (96 atoms, 10 k-points) on 16 vCPUs, summing to 4.5 min.", "r²SCAN single point with band energies, 4 runs (cell with vacuum): from 73 s (60 atoms, 25 k-points, bands at 28 k-points) to 4.2 min (96 atoms, 10 k-points, bands at 18 k-points) on 16 vCPUs (AMD EPYC), summing to 8.1 min.", "r²SCAN single point with band energies (12 atoms, 54 k-points, bands at 1 k-point): 1 s on 4 vCPUs (AMD EPYC).", "HSE06 single point with band energies (12 atoms, 54 k-points, bands at 2 k-points): 13 s on 16 vCPUs (AMD EPYC).", "HSE06 single point, 4 runs (cell with vacuum): from 66 s (36 atoms, 9 k-points) to 7.1 min (60 atoms, 6 k-points) on 16 vCPUs (AMD EPYC), summing to 11 min.", "Together these used 13 vCPU-hours.", "These runs were for 4 cuts of its faces together."]}}